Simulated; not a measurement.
{"formula": "MnGe", "space_group": "P2_13", "property": "surface energy and work function", "of": {"face": "(1 0 0)", "terminations": ["Mn, with Ge at 0.10 Å beneath it as cut", "Mn, with Ge at 0.08 Å beneath it as cut"]}, "method": {"name": "r²SCAN on a slab", "program": "dft", "known_error": "In our r²SCAN tests on four faces of Fe and Ni, work functions were 0.25 to 1.0 eV too low, and Fe's mean surface energy matched measurement; other magnets' are untested."}, "notes": ["The slab was started in the crystal's magnetic order, and no other was tried at the face.", "The surface stress is rough: in our test on one face of a metal, it went from 0.8 to 1.9 N/m with the mesh and the thickness.", "The moments are sizes, for each element's outermost atoms, however deep those lie. Each is within a sphere whose radius is about 0.4 of its atom's shortest bond, so a change in that bond at the face changes the value by that alone.", "The cut breaks 25.3 Mn–Ge (2.45 to 2.71 Å) and 16.9 Mn–Mn (2.93 to 2.99 Å) bonds per nm², for the two new faces together.", "The slab's two sides differ, so its energy and stress are their means, and any pair of numbers is in the order of the terminations.", "The slab is bare and stoichiometric. A learned potential (PET-OMat) chose its cut and starting positions, from which r²SCAN relaxed it, with its middle held. A reconstruction may have been missed, and no other thickness was tried.", "The remaining notes are on the crystal's structure and ground state.", "A real form can lie above another if it is made at high pressure or temperature. DFT can also misrank two forms, as r²SCAN puts rutile above anatase, and hcp Co above bcc.", "A non-collinear magnetic order, of which none was calculated, may be lower.", "r²SCAN can give a metal moments that are too large, or that the real one lacks, and can choose the wrong order.", "r²SCAN's large moments on Mn made several metals' volumes over 5% too large in our tests."], "caution": "The crystal's structure or ground state is in some doubt; see the notes after the results.", "values": {"mean_surface_energy_J_per_m2": 1.01, "work_function_eV": [4.26, 4.4], "mean_tensile_surface_stress_averaged_over_directions_N_per_m": 1.2, "outer_atoms_move_out_from_slab_middle_A": [{"Mn": -0.11}, {"Mn": -0.07}], "moment_within_spheres_of_topmost_atoms_μB": [{"Mn": 3.7}, {"Mn": 3.64}], "their_moment_within_spheres_in_the_crystal_μB": [{"Mn": 3.19}, {"Mn": 3.02}]}, "structure": {"cell": {"a": 4.855}, "sites": [["Mn", "4a", 0.3619, 0.3619, 0.3619], ["Ge", "4a", 0.6558, 0.6558, 0.6558]], "relaxed_in": "r²SCAN", "starting_structure": "a calculated one from the Materials Project", "slab": {"atoms": 48, "thickness_A": 14.5, "surface_cell": {"a": 6.83, "b": 6.93, "gamma": 90.0}}}, "ground_state": {"method": "r²SCAN", "program": "dft", "energy_above_hull_meV_per_atom": 88, "magnetic_order": "antiferromagnetic"}, "notes_on_the_results": {"notes": ["The remaining notes are on the crystal's structure and ground state.", "Another structure of this formula, one built by analogy with a form of NiGe, in space group P6_3/mmc, lies 57 meV per atom below the crystal.", "In its magnetic order, a distortion strains the crystal by up to 1.0% and shifts atoms by up to 0.04 Å, which is averaged out in the structure that is given."]}, "run_times": {"this_property": ["The learned potential PET-OMat, first guess at the structure, which DFT may not use (16 atoms): 7 s on 4 vCPUs (AMD EPYC).", "The learned potential PET-OMat, screening and relaxations of candidate slabs, 3 runs (at most 96 atoms): from 83 s to 2.6 min (both of those: 1 face) on 16 vCPUs (AMD EPYC), summing to 6.7 min.", "r²SCAN relaxation in a fixed cell, 3 runs (spin-polarised, cell with vacuum): from 30 min (32 atoms, 48 k-points, 5 steps) to 5.2 h (64 atoms, 24 k-points, 7 steps) on 16 vCPUs (AMD EPYC), summing to 7.5 h.", "r²SCAN relaxation in a fixed cell (64 atoms, 24 k-points, spin-polarised, cell with vacuum, 15 steps): 93 min on 32 vCPUs (AMD EPYC).", "r²SCAN single point, 4 runs (spin-polarised): from 2.5 min (16 atoms, 960 k-points) to 13 min (32 atoms, 96 k-points, cell with vacuum) on 16 vCPUs (AMD EPYC), summing to 31 min.", "r²SCAN single point, 3 runs (spin-polarised, cell with vacuum): from 8.3 min (48 atoms, 64 k-points) to 23 min (64 atoms, 40 k-points) on 32 vCPUs (AMD EPYC), summing to 50 min.", "Together these used 207 vCPU-hours.", "These runs were for 4 cuts of its faces together."]}}